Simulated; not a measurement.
{"material": "amorphous Be₀.₆Hf₀.₄O₁.₄ on GaN", "family": "amorphous insulators on GaN and silicon carbide", "design": {"channel": "GaN", "host": "Be", "guest": "Hf", "share": 0.4, "nitrogen": 0}, "what": "one cell of amorphous Be₀.₆Hf₀.₄O₁.₄", "formula": "Be30Hf20O70", "method": "Quenched from the melt with the learned potential PET-MAD, which also gave the vibrations, and relaxed with its cell in r²SCAN (our DFT code). The gap with vibrations is from one snapshot, so its difference from the gap at rest is noisy. A gap is at Γ. It passes over one filled level for every 20 anions, and up to as many empty ones that are spread over fewer than ten atoms. The optical permittivity is from r²SCAN in VASP.", "check_against_measurements": {"summary": "Barriers for holes were compared with 18 photoemission values from three groups, mostly of simple oxides on GaN. A change of insulator within one group's values was 0.63 eV off, against 1.03 eV for predicting no change, but among the metal oxides alone it was hardly better than predicting no change. Barriers for electrons failed the same check (1.6 eV off, no better than no change), and oxynitrides, the interface's own dipole and the other properties are unchecked.", "properties": {"barrier for holes": {"bar": "missed, with an error in a change of 0.63 eV, where 0.5 was allowed and predicting no change gives 1.03", "least_change_taken_as_resolved": "0.65 eV"}}, "failed": {"barrier for electrons": "an error in a change of 1.63 eV, against a bar of 0.50 and 1.60 for predicting no change"}}, "known_limit": "Against 12 measured cases on GaN and SiC, ten of this method's conduction edges were within about 0.8 eV, as often high as low. MgO's was about 3 eV too low, and that of an oxide of Al and Ti 1.5 eV too high. So a change in the barrier for electrons between insulators was no better than predicting none.", "caveats": ["By our own rule, a cell is partly crystallised if its cations' strongest Bragg peak is over half a perfect crystal's. Glassy ones have 0.15 to 0.4 of it, and some lie between.", "The hybrid's gaps of these glasses can miss those of real films by about 2 eV either way. Silica's is 9.9 eV against a measured 8.9 (Afanas'ev and Stesmans, 2000), and MgO's barriers on GaN are 2.3 eV for holes and 0.1 for electrons, against a measured 1.2 and 2.8 (Supardan and colleagues, 2019)."], "quench_ps": 14.1, "partly_crystallised": false, "density_g_cm3": 6.377, "optical_permittivity_zz": 3.547, "gap_ev": {"r2scan": 4.994, "hse06": 6.127, "dielectric_dependent_pbe0": 7.21, "dielectric_dependent_pbe0_with_vibrations": 7.133}, "cations": {"Be": {"anions_around": 3.5, "median_bond_angstrom": 1.601}, "Hf": {"anions_around": 6.45, "median_bond_angstrom": 2.109}}, "largest_force_left_ev_angstrom": 0.048, "structure_from_learned_potential": {"lattice_angstrom": [[10.902, 0.0, 0.0], [0.0, 10.902, 0.0], [0.0, 0.0, 10.902]], "sites_fractional": [["O", 0.9305, 0.1933, 0.7378], ["O", 0.3696, 0.2357, 0.8295], ["O", 0.5993, 0.0701, 0.8497], ["O", 0.1638, 0.9097, 0.2958], ["O", 0.8069, 0.7262, 0.9163], ["O", 0.0547, 0.9654, 0.0867], ["O", 0.3057, 0.1003, 0.2907], ["Hf", 0.0014, 0.9863, 0.2578], ["Hf", 0.9079, 0.5732, 0.8225], ["Hf", 0.3403, 0.4032, 0.1601], ["O", 0.5299, 0.9321, 0.0357], ["O", 0.53, 0.9989, 0.579], ["O", 0.5947, 0.8438, 0.2533], ["O", 0.5801, 0.3643, 0.435], ["Be", 0.0833, 0.8381, 0.034], ["O", 0.1906, 0.8036, 0.7202], ["Be", 0.3212, 0.8464, 0.7661], ["Be", 0.1915, 0.6711, 0.6681], ["Hf", 0.7394, 0.2057, 0.7847], ["Hf", 0.2016, 0.6054, 0.9798], ["O", 0.589, 0.2111, 0.6572], ["Hf", 0.6348, 0.4772, 0.2909], ["Hf", 0.6956, 0.6255, 0.0295], ["Be", 0.2301, 0.0207, 0.6205], ["Hf", 0.5909, 0.1804, 0.4779], ["Hf", 0.0805, 0.3131, 0.6589], ["Be", 0.8626, 0.4081, 0.5839], ["O", 0.1564, 0.3246, 0.8287], ["O", 0.6845, 0.8232, 0.6916], ["Be", 0.0676, 0.5101, 0.2262], ["Be", 0.4454, 0.6875, 0.5712], ["Be", 0.257, 0.9833, 0.3689], ["O", 0.4287, 0.7967, 0.6712], ["O", 0.0247, 0.856, 0.9057], ["Hf", 0.4641, 0.0694, 0.16], ["Hf", 0.3937, 0.4147, 0.4818], ["Be", 0.2414, 0.806, 0.2166], ["O", 0.464, 0.4294, 0.6691], ["O", 0.7618, 0.0411, 0.6628], ["O", 0.3369, 0.468, 0.9734], ["Hf", 0.9082, 0.1028, 0.5646], ["O", 0.8851, 0.8364, 0.2713], ["Be", 0.9285, 0.5122, 0.3653], ["O", 0.964, 0.7288, 0.7252], ["O", 0.7952, 0.2262, 0.9658], ["Be", 0.5614, 0.7584, 0.3575], ["O", 0.4422, 0.486, 0.2966], ["O", 0.7067, 0.8907, 0.455], ["O", 0.0336, 0.5658, 0.9523], ["Hf", 0.3177, 0.4169, 0.7809], ["Be", 0.7955, 0.1055, 0.0551], ["O", 0.6413, 0.1141, 0.0875], ["Be", 0.0249, 0.9907, 0.9558], ["Be", 0.8891, 0.699, 0.2469], ["O", 0.1138, 0.6645, 0.5394], ["O", 0.4042, 0.2171, 0.498], ["O", 0.4647, 0.2589, 0.1261], ["O", 0.7607, 0.4946, 0.9127], ["Be", 0.6332, 0.9453, 0.3404], ["O", 0.1178, 0.1187, 0.6304], ["O", 0.7562, 0.3595, 0.6754], ["Be", 0.9931, 0.7166, 0.585], ["Be", 0.8539, 0.8663, 0.4162], ["O", 0.2929, 0.9664, 0.5049], ["O", 0.3126, 0.9998, 0.7387], ["O", 0.7712, 0.5874, 0.6914], ["O", 0.7903, 0.6139, 0.1864], ["Be", 0.3749, 0.9045, 0.0133], ["Be", 0.3428, 0.6892, 0.4088], ["O", 0.9454, 0.9794, 0.4405], ["O", 0.8262, 0.5022, 0.463], ["O", 0.1723, 0.7514, 0.0895], ["O", 0.2404, 0.6985, 0.3215], ["O", 0.086, 0.0932, 0.8887], ["Hf", 0.6281, 0.4807, 0.7514], ["O", 0.9716, 0.4594, 0.6829], ["O", 0.3515, 0.5939, 0.5133], ["Be", 0.1892, 0.2085, 0.2474], ["O", 0.3341, 0.0476, 0.0121], ["Hf", 0.2317, 0.1842, 0.9463], ["O", 0.5948, 0.4755, 0.1069], ["O", 0.5687, 0.6306, 0.6136], ["Hf", 0.6435, 0.3025, 0.0476], ["O", 0.2304, 0.5817, 0.7807], ["O", 0.5593, 0.0676, 0.328], ["O", 0.0076, 0.6242, 0.3096], ["Hf", 0.8887, 0.2498, 0.3061], ["O", 0.2409, 0.3811, 0.6037], ["Be", 0.0619, 0.8377, 0.7648], ["O", 0.2145, 0.2597, 0.1121], ["O", 0.8906, 0.7548, 0.5006], ["Be", 0.0351, 0.0856, 0.7567], ["O", 0.3696, 0.87, 0.1642], ["Be", 0.666, 0.9394, 0.5965], ["O", 0.9518, 0.289, 0.5139], ["O", 0.6018, 0.3312, 0.8689], ["O", 0.2762, 0.3234, 0.3325], ["O", 0.3594, 0.7986, 0.91], ["O", 0.1848, 0.51, 0.1497], ["O", 0.9792, 0.4112, 0.2791], ["O", 0.5585, 0.6469, 0.843], ["Be", 0.6348, 0.0111, 0.9763], ["Be", 0.4735, 0.7156, 0.9347], ["Be", 0.5623, 0.7366, 0.7206], ["Be", 0.3308, 0.2016, 0.3837], ["O", 0.7381, 0.331, 0.2251], ["Be", 0.4212, 0.8998, 0.5452], ["O", 0.9755, 0.9582, 0.7147], ["O", 0.8675, 0.1101, 0.1834], ["Hf", 0.7354, 0.6665, 0.5335], ["O", 0.5307, 0.7035, 0.0638], ["O", 0.6352, 0.64, 0.3785], ["Hf", 0.8282, 0.8757, 0.8075], ["Hf", 0.4655, 0.1039, 0.7389], ["Be", 0.5115, 0.8244, 0.1392], ["O", 0.7756, 0.1676, 0.4383], ["O", 0.45, 0.7826, 0.4437], ["Be", 0.1227, 0.6745, 0.3958], ["O", 0.0628, 0.1652, 0.2999], ["O", 0.7921, 0.9871, 0.9508]]}, "structure_after_r2scan": {"lattice_angstrom": [[10.973, 0.111, 0.094], [0.111, 11.085, -0.007], [0.094, -0.007, 10.62]], "sites_fractional": [["O", 0.9269, 0.1921, 0.7354], ["O", 0.3683, 0.235, 0.8303], ["O", 0.6, 0.0752, 0.8551], ["O", 0.1674, 0.9122, 0.2995], ["O", 0.8044, 0.728, 0.9161], ["O", 0.0709, 0.9669, 0.0848], ["O", 0.3059, 0.1038, 0.2931], ["Hf", 0.0061, 0.9877, 0.2576], ["Hf", 0.9069, 0.5767, 0.8211], ["Hf", 0.3386, 0.4, 0.1619], ["O", 0.534, 0.9332, 0.0359], ["O", 0.5316, 0.9963, 0.5815], ["O", 0.5957, 0.8447, 0.2539], ["O", 0.5771, 0.3632, 0.4384], ["Be", 0.0893, 0.8391, 0.0325], ["O", 0.1936, 0.7998, 0.719], ["Be", 0.3209, 0.8467, 0.7687], ["Be", 0.1974, 0.6677, 0.6619], ["Hf", 0.7364, 0.2073, 0.7843], ["Hf", 0.1968, 0.6022, 0.9807], ["O", 0.5864, 0.2083, 0.6602], ["Hf", 0.6329, 0.4754, 0.2973], ["Hf", 0.6938, 0.6275, 0.0309], ["Be", 0.2318, 0.024, 0.6223], ["Hf", 0.5907, 0.1822, 0.4771], ["Hf", 0.0779, 0.3122, 0.6574], ["Be", 0.8599, 0.4069, 0.5787], ["O", 0.1532, 0.3221, 0.83], ["O", 0.6853, 0.8213, 0.6919], ["Be", 0.0628, 0.5071, 0.2188], ["Be", 0.445, 0.6893, 0.5735], ["Be", 0.2614, 0.9852, 0.3682], ["O", 0.4319, 0.7999, 0.6734], ["O", 0.022, 0.8557, 0.9067], ["Hf", 0.4666, 0.0713, 0.1613], ["Hf", 0.3902, 0.4167, 0.4861], ["Be", 0.2441, 0.808, 0.2175], ["O", 0.4624, 0.4309, 0.6717], ["O", 0.7621, 0.0374, 0.6639], ["O", 0.3383, 0.4679, 0.9732], ["Hf", 0.9066, 0.1008, 0.5619], ["O", 0.8937, 0.8377, 0.2624], ["Be", 0.9181, 0.5139, 0.3513], ["O", 0.9629, 0.7323, 0.7236], ["O", 0.7933, 0.2244, 0.9673], ["Be", 0.5552, 0.7553, 0.3514], ["O", 0.4377, 0.4841, 0.3003], ["O", 0.7105, 0.8884, 0.4547], ["O", 0.0289, 0.568, 0.9563], ["Hf", 0.3148, 0.4129, 0.784], ["Be", 0.7959, 0.1051, 0.0576], ["O", 0.6437, 0.1133, 0.0931], ["Be", 0.0263, 0.9893, 0.9551], ["Be", 0.8955, 0.7019, 0.2387], ["O", 0.1125, 0.6604, 0.5369], ["O", 0.4047, 0.2202, 0.5022], ["O", 0.4666, 0.2593, 0.1315], ["O", 0.7612, 0.4988, 0.9094], ["Be", 0.6329, 0.9424, 0.3434], ["O", 0.1187, 0.1205, 0.6281], ["O", 0.7518, 0.3595, 0.6695], ["Be", 0.9921, 0.7143, 0.5809], ["Be", 0.8568, 0.8632, 0.4114], ["O", 0.2983, 0.9686, 0.5062], ["O", 0.3096, 0.002, 0.7448], ["O", 0.7723, 0.5872, 0.6862], ["O", 0.7973, 0.6182, 0.1842], ["Be", 0.3768, 0.9085, 0.0151], ["Be", 0.3388, 0.6889, 0.4125], ["O", 0.9444, 0.9728, 0.4419], ["O", 0.8175, 0.5007, 0.4532], ["O", 0.1755, 0.7503, 0.0882], ["O", 0.2407, 0.6984, 0.3201], ["O", 0.0812, 0.0933, 0.8878], ["Hf", 0.6293, 0.4832, 0.7509], ["O", 0.9671, 0.4562, 0.6806], ["O", 0.3468, 0.5988, 0.5244], ["Be", 0.1907, 0.2068, 0.2489], ["O", 0.3388, 0.0499, 0.0112], ["Hf", 0.2276, 0.1779, 0.9435], ["O", 0.599, 0.4766, 0.1094], ["O", 0.568, 0.6315, 0.6139], ["Hf", 0.6431, 0.3018, 0.0536], ["O", 0.228, 0.5787, 0.7811], ["O", 0.5589, 0.0639, 0.3316], ["O", 0.008, 0.6204, 0.3034], ["Hf", 0.8918, 0.2521, 0.3049], ["O", 0.237, 0.3819, 0.6024], ["Be", 0.0635, 0.8371, 0.7614], ["O", 0.2155, 0.2581, 0.1106], ["O", 0.8911, 0.7483, 0.4928], ["Be", 0.0332, 0.0858, 0.7537], ["O", 0.3703, 0.8738, 0.1672], ["Be", 0.6678, 0.9383, 0.5976], ["O", 0.9495, 0.289, 0.5081], ["O", 0.6043, 0.336, 0.8716], ["O", 0.2727, 0.3225, 0.3353], ["O", 0.3632, 0.8046, 0.9119], ["O", 0.1842, 0.5066, 0.1504], ["O", 0.9747, 0.411, 0.2683], ["O", 0.5612, 0.6501, 0.8473], ["Be", 0.6395, 0.0118, 0.9798], ["Be", 0.4725, 0.7177, 0.9399], ["Be", 0.564, 0.7375, 0.7232], ["Be", 0.3282, 0.2036, 0.3894], ["O", 0.7377, 0.3297, 0.2282], ["Be", 0.4234, 0.8995, 0.5474], ["O", 0.9784, 0.9593, 0.7122], ["O", 0.8733, 0.1109, 0.182], ["Hf", 0.733, 0.6713, 0.5299], ["O", 0.5278, 0.7043, 0.0718], ["O", 0.6301, 0.6402, 0.3745], ["Hf", 0.8304, 0.8759, 0.8071], ["Hf", 0.4658, 0.0999, 0.7431], ["Be", 0.5116, 0.8284, 0.1402], ["O", 0.7754, 0.1668, 0.438], ["O", 0.446, 0.7798, 0.4425], ["Be", 0.1212, 0.6691, 0.3901], ["O", 0.0645, 0.1635, 0.3021], ["O", 0.7934, 0.9873, 0.9538]]}, "run_times": ["r²SCAN and HSE06 on the channel's crystal in our DFT code (4 atoms): 11 s on 16 vCPUs (Intel Xeon).", "melt, quench and vibrations of the glass with PET-MAD, 6 runs (120 atoms): 1,316 to 4,186 s each on 4 vCPUs (AMD EPYC, Intel Xeon).", "r²SCAN relaxation of the glass in our DFT code, 6 runs (120 atoms): 196 to 1,055 s each on 16 vCPUs (AMD EPYC, Intel Xeon).", "levels of the glass in our DFT code, once with HSE06 and twice with dielectric-dependent PBE0, 6 runs (120 atoms): 458 to 954 s each on 16 vCPUs (AMD EPYC, Intel Xeon).", "melt and quench of the insulator on the channel with PET-MAD, 10 runs (304 atoms): 1,325 to 2,072 s each on 16 vCPUs (AMD EPYC, Intel Xeon).", "r²SCAN relaxation of the stack in our DFT code, 10 runs (394 atoms): 424 to 914 s each on 16 vCPUs (AMD EPYC, Intel Xeon)."]}